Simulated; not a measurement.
{"formula": "ZnS", "space_group": "P3m1", "property": "surface energy and band edges", "of": {"face": "(1 1 -2 1)", "terminations": ["ZnS, with ZnS at 0.24 Å beneath it as cut", "ZnS, with ZnS at 0.24 Å beneath it as cut"], "pattern": "2 of 2 that end so"}, "method": {"name": "r²SCAN on a slab", "program": "dft"}, "notes": ["The cut breaks 10.3 Zn–S (2.33 to 2.34 Å) bonds per nm², for the two new faces together.", "The slab's two sides end in the same planes, but their atoms may lie differently, so its energy and stress are their means, and any pair of numbers has one for each.", "The slab is bare and stoichiometric. A learned potential (PET-OMat) chose its cut.", "The remaining notes are on the crystal's structure and ground state.", "The gap in r²SCAN is typically 20 to 30% too narrow, by our tests."], "caution": "Some of these results are doubtful; see the notes after them.", "values": {"mean_surface_energy_J_per_m2": null, "ionisation_energy_eV": null, "electron_affinity_eV": null}, "structure": {"cell": {"a": 3.81, "c": 24.91}, "sites": [["Zn", "1a", 0, 0, 0], ["Zn", "1a", 0, 0, 0.2504], ["Zn", "1a", 0, 0, 0.6253], ["Zn", "1b", "1/3", "2/3", 0.1251], ["Zn", "1b", "1/3", "2/3", 0.3755], ["Zn", "1b", "1/3", "2/3", 0.7502], ["Zn", "1c", "2/3", "1/3", 0.5004], ["Zn", "1c", "2/3", "1/3", 0.8751], ["S", "1a", 0, 0, 0.0937], ["S", "1a", 0, 0, 0.3442], ["S", "1a", 0, 0, 0.719], ["S", "1b", "1/3", "2/3", 0.2189], ["S", "1b", "1/3", "2/3", 0.4691], ["S", "1b", "1/3", "2/3", 0.8439], ["S", "1c", "2/3", "1/3", 0.594], ["S", "1c", "2/3", "1/3", 0.9688]], "relaxed_in": "r²SCAN", "starting_structure": "a calculated one from the Materials Project", "slab": {"atoms": 144, "thickness_A": 17.1, "surface_cell": {"a": 6.6, "b": 25.2, "gamma": 82.5}}}, "ground_state": {"method": "r²SCAN", "program": "dft", "energy_above_hull_meV_per_atom": 0, "magnetic_order": "none"}, "notes_on_the_results": {"notes": ["As cut, the slab has an electric field inside, from a polar cut or from charge that passes between its sides, and it wasn't relaxed. Another termination of this face needn't have one. Such a field tilts a slab's levels, and makes its energy depend on its thickness. So its figures are unreliable, and none is given as a value."], "on_the_method": {"known_error": "None applies, since it gives no value."}}, "run_times": {"this_property": ["The learned potential PET-OMat, first guess at the structure, which DFT may not use (16 atoms): 17 s on 4 vCPUs (AMD EPYC).", "The learned potential PET-OMat, screening and relaxations of candidate slabs, 5 runs (at most 128 atoms): from 46 s (1 face) to 11 min (15 faces) on 16 vCPUs, summing to 16 min.", "r²SCAN relaxation in a fixed cell, 5 runs (cell with vacuum): from 49 s (96 atoms, 3 k-points, 3 steps) to 6.7 min (144 atoms, 10 k-points, 5 steps) on 16 vCPUs (AMD EPYC), summing to 15 min.", "r²SCAN single point, 24 runs: from 31 s (96 atoms, 2 k-points, cell with vacuum) to 29 min (144 atoms, 27 k-points, cell with vacuum) on 16 vCPUs (AMD EPYC), summing to 2.8 h.", "r²SCAN single point, 5 runs (16 atoms): from 25 s (48 k-points) to 40 s (78 k-points) on 4 vCPUs (AMD EPYC), summing to 2.5 min.", "r²SCAN single point with band energies, 2 runs (144 atoms, cell with vacuum): 5.4 min (4 k-points, bands at 11 k-points) and 20 min (30 k-points, bands at 14 k-points) on 16 vCPUs (AMD EPYC).", "r²SCAN single point with band energies (16 atoms, 36 k-points, bands at 1 k-point): 11 s on 4 vCPUs (AMD EPYC).", "HSE06 single point (16 atoms, 36 k-points): 24 s on 16 vCPUs (AMD EPYC).", "HSE06 single point, 2 runs (96 atoms, cell with vacuum): 39 min (2 k-points) and 75 min (6 k-points) on 32 vCPUs.", "Together these used 121 vCPU-hours.", "These runs were for 8 cuts of its faces together."]}}